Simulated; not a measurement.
{"material": "amorphous Ge₃₇Se₆₃", "family": "selector and phase-change alloys", "design": {"base": "Ge", "second": "Se", "second_percent": 63, "third": null, "third_percent": 0, "fourth": null, "fourth_percent": 0}, "nominal_atomic_percent": {"Ge": 37.0, "Se": 63.0}, "method": "One cell of this glass, which learned potentials quenched from the melt and DFT then relaxed. One cell's values scatter about the glass's. The melts were cooled under a load, which was chosen to bring six trial glasses near their measured densities. So fast a quench leaves more disorder than a real glass has, and the composition may really crystallise or unmix. VASP then calculated the cells in r²SCAN+rVV10 at one k-point, without spin. A cell counts as relaxed if no force is over 0.15 eV/Å. A learned potential proposes how the ions follow a strain or a field, and directions in which it slides are pinned. That can leave one cell's modulus a fifth too high. The moduli are Voigt's averages, an upper bound. Neighbours are counted within 0.4 Å of the sum of their covalent radii but not across four-membered rings, and their means are over the atoms. The mean bond length averages each kind of bond's median. The formation energy is from the elements' crystals and molecules, whose runs had their own cutoff and k-meshes, with no correction. The electrons' responses are plain r²SCAN's. The spectrum is of independent electrons on a finer mesh, with the empty bands raised by HSE06's shift. Tauc's line is fitted where α is 100,000 to 400,000 per cm. The index is at 1550 nm, from that spectrum alone. The index leaves out the defects' absorption, below the Tauc gap or under 0.25 eV in r²SCAN. A nearly gapless cell's index can be a fifth from the others'.", "check_against_measurements": {"summary": "Against measurements on chalcogenide films and glasses, this method's mean error, and its root-mean-square error in a change, were: density 3% low and 4% (32 cases, and 1 with no value); Young's modulus 14% low and 20% (32 cases); index 7% high and 11% (18 cases); dielectric constant κ 4% high and 24% (8 cases, and 2 with no value); Tauc gap 22% low and 29% (27 cases). Over amorphous materials of all sorts, they were 1% high and 2% for 50 bond lengths, and 1% high and 13% for 53 coordination numbers. Between like materials the Tauc gap did no better than predicting no change. There were too few cases to judge dielectric constant κ. No formation energy or thermal conductivity was compared.", "properties": {"density": {"bar": "met", "least_change_taken_as_resolved": "10%"}, "Young's modulus": {"bar": "missed, with an error in a change of 20%, against a bar of 13% and 44% for predicting no change", "least_change_taken_as_resolved": "22%"}, "refractive index": {"bar": "missed, with an error in a change of 11%, against a bar of 3.5% and 22% for predicting no change", "least_change_taken_as_resolved": "13%"}, "mean bond length": {"bar": "missed, with an error in a change of 2.7% among films, against a bar of 2% and 22% for predicting no change", "least_change_taken_as_resolved": "4%"}, "mean coordination number": {"bar": "missed, with an error in a change of 13% (15% among films), against a bar of 10% and 69% for predicting no change", "least_change_taken_as_resolved": "17%"}}, "failed": {"Tauc gap, between like materials": "an error in a change of 29%, against a bar of 9% and 24% for predicting no change"}}, "atoms_in_the_cell": {"Ge": 37, "Se": 63}, "density_g_per_cm3": 4.357, "youngs_modulus_gpa": 20.848, "mean_coordination": 2.7, "mean_bond_length_angstrom": 2.389, "formation_energy_ev_per_atom": -0.187, "static_dielectric_constant": 11.13, "refractive_index": 2.697, "tauc_gap_ev": 1.277, "bulk_modulus_gpa": 15.037, "shear_modulus_gpa": 8.215, "electronic_dielectric_constant": 6.952, "hse06_gap_between_levels_at_gamma_ev": 1.374, "failures": [], "structure_from_the_learned_potential": {"cubic_cell_side_angstrom": 14.193, "positions_angstrom": {"Ge": [[3.654, 1.078, 4.426], [11.988, 5.71, 0.982], [13.654, 10.563, 5.349], [10.43, 0.084, 9.997], [13.113, 9.287, 1.644], [3.212, 6.417, 12.067], [5.177, 6.628, 1.045], [10.36, 2.448, 4.472], [11.075, 10.735, 10.631], [8.389, 5.294, 14.098], [5.277, 10.169, 6.266], [9.017, 4.937, 11.132], [5.024, 8.468, 9.528], [0.161, 5.517, 12.99], [3.599, 11.863, 9.083], [10.344, 2.959, 1.84], [2.879, 14.149, 13.022], [13.966, 6.827, 5.999], [8.447, 11.034, 4.874], [6.005, 0.429, 0.014], [12.26, 2.647, 11.247], [1.917, 2.944, 11.574], [12.009, 12.421, 3.063], [1.079, 13.192, 3.303], [6.718, 7.991, 3.844], [11.808, 12.591, 12.831], [10.434, 14.094, 6.443], [4.528, 4.832, 4.219], [2.519, 1.013, 8.147], [12.712, 8.446, 8.203], [9.4, 3.462, 8.38], [0.618, 11.377, 0.17], [7.64, 12.152, 12.049], [1.935, 8.998, 7.528], [8.502, 13.955, 2.827], [1.404, 3.519, 5.649], [4.574, 0.439, 11.2]], "Se": [[6.159, 12.312, 14.062], [11.15, 8.45, 9.982], [4.954, 9.584, 4.021], [6.929, 8.153, 1.498], [0.518, 12.751, 5.624], [8.473, 6.898, 12.351], [7.135, 11.537, 6.804], [13.685, 4.727, 4.967], [0.266, 6.775, 8.361], [1.321, 8.391, 5.091], [7.446, 1.459, 1.534], [0.968, 10.559, 2.399], [8.584, 1.355, 9.166], [2.646, 11.803, 13.231], [10.578, 14.043, 1.791], [0.127, 4.136, 10.657], [9.796, 4.138, 6.159], [13.854, 10.487, 7.926], [3.245, 9.873, 10.35], [4.688, 6.23, 10.227], [9.719, 5.7, 1.874], [4.011, 7.94, 13.674], [9.194, 3.378, 12.946], [10.356, 0.231, 12.397], [12.411, 1.104, 9.285], [3.427, 6.147, 2.584], [3.653, 2.349, 9.896], [6.475, 1.465, 12.108], [8.463, 0.853, 4.984], [3.671, 13.126, 3.542], [7.18, 9.322, 9.869], [13.357, 7.061, 2.434], [8.752, 8.678, 4.806], [11.07, 10.295, 2.1], [7.477, 11.831, 2.853], [13.702, 9.483, 13.544], [3.246, 4.876, 6.244], [1.723, 13.299, 9.373], [6.658, 5.778, 4.725], [12.727, 3.526, 1.439], [13.342, 13.254, 0.351], [10.663, 11.853, 5.276], [5.572, 13.042, 9.735], [6.807, 9.85, 12.132], [4.965, 8.019, 7.219], [12.166, 1.067, 5.13], [3.287, 4.211, 13.021], [10.2, 10.785, 12.887], [4.376, 0.958, 6.738], [11.773, 7.739, 6.155], [9.828, 12.112, 9.146], [1.126, 7.305, 11.551], [7.59, 4.776, 9.243], [6.208, 4.581, 0.485], [3.808, 1.164, 0.602], [12.034, 6.442, 12.955], [0.653, 2.288, 7.547], [11.059, 4.569, 9.838], [3.337, 11.447, 6.746], [13.112, 11.887, 10.97], [1.57, 2.045, 3.813], [5.282, 2.648, 3.614], [0.85, 1.108, 12.585]]}}, "structure_relaxed_by_dft": {"cubic_cell_side_angstrom": 14.294, "positions_angstrom": {"Ge": [[3.544, 1.241, 4.463], [12.1, 5.747, 1.049], [13.82, 10.609, 5.586], [10.611, 0.086, 10.094], [13.288, 9.352, 1.599], [3.305, 6.298, 12.012], [5.262, 6.678, 0.879], [10.474, 2.399, 4.658], [11.334, 10.864, 10.774], [8.48, 5.283, 14.274], [5.277, 10.154, 6.476], [9.069, 5.001, 11.261], [5.234, 8.097, 9.619], [0.184, 5.493, 13.153], [3.004, 11.917, 9.543], [10.46, 2.949, 2.038], [2.899, 14.22, 13.05], [14.023, 6.978, 6.044], [8.375, 11.113, 4.863], [6.046, 0.389, 14.192], [12.326, 2.673, 11.435], [1.898, 2.949, 11.725], [12.117, 12.39, 3.252], [1.12, 13.224, 3.404], [6.666, 8.094, 3.811], [12.001, 12.722, 12.972], [10.252, 14.078, 6.52], [4.523, 4.941, 4.007], [2.296, 1.383, 8.138], [12.955, 8.486, 8.4], [9.523, 3.446, 8.551], [0.673, 11.471, 0.112], [7.345, 12.404, 11.603], [2.213, 9.025, 7.752], [8.594, 14.067, 2.796], [1.313, 3.773, 5.512], [4.493, 0.501, 11.197]], "Se": [[6.152, 12.387, 13.796], [11.457, 8.553, 10.23], [4.933, 9.674, 4.165], [6.9, 8.295, 1.463], [0.626, 12.787, 5.719], [8.476, 6.916, 12.54], [7.125, 11.628, 6.824], [13.683, 4.972, 4.835], [0.2, 6.644, 8.382], [1.298, 8.553, 5.177], [7.634, 1.395, 1.328], [1.047, 10.616, 2.343], [8.704, 1.365, 9.385], [2.605, 11.858, 13.099], [10.771, 14.126, 1.954], [0.081, 4.149, 10.84], [9.839, 4.087, 6.305], [14.226, 10.486, 8.183], [3.569, 9.456, 10.454], [4.676, 5.818, 10.132], [9.827, 5.693, 1.972], [4.466, 7.9, 13.336], [9.239, 3.403, 13.032], [10.47, 0.209, 12.49], [12.511, 1.253, 9.399], [3.447, 6.276, 2.361], [3.587, 2.475, 9.991], [6.382, 1.564, 12.145], [8.432, 0.887, 4.933], [3.69, 13.337, 3.728], [7.462, 8.9, 9.976], [13.532, 7.133, 2.421], [8.727, 8.771, 4.74], [11.242, 10.306, 2.158], [7.498, 11.975, 2.811], [13.882, 9.556, 13.598], [3.197, 5.128, 5.976], [1.374, 13.872, 9.176], [6.658, 5.833, 4.57], [12.813, 3.535, 1.52], [13.491, 13.341, 0.454], [10.599, 11.85, 5.304], [5.234, 13.141, 9.709], [7.106, 9.985, 12.02], [5.208, 7.9, 7.24], [12.163, 0.933, 5.451], [3.24, 4.207, 13.213], [10.449, 10.899, 12.997], [4.204, 1.335, 6.762], [11.865, 7.972, 6.346], [10.148, 12.193, 9.166], [1.179, 7.243, 11.726], [7.681, 4.762, 9.36], [6.327, 4.575, 0.635], [3.847, 0.968, 0.631], [12.149, 6.466, 13.114], [0.604, 2.942, 7.592], [11.135, 4.624, 10.009], [3.285, 11.339, 7.011], [13.343, 12.096, 11.106], [1.416, 2.118, 3.823], [5.17, 2.706, 3.456], [0.864, 1.114, 12.776]]}}, "run_times": ["melt and quench on a learned NEP in LAMMPS, and an anneal on PET-MAD-S 1.6, 6 runs (100 atoms): 695 to 2,226 s each on 4 vCPUs (AMD EPYC, Intel Xeon).", "r²SCAN+rVV10 relaxation in VASP, 6 runs (100 atoms): 314 to 1,450 s each on 16 vCPUs (AMD EPYC, Intel Xeon).", "r²SCAN response to a field in VASP, 4 runs (100 atoms): 1,008 to 1,135 s each on 16 vCPUs (Intel Xeon).", "r²SCAN+rVV10 force constants in VASP, 4 runs (100 atoms): 441 to 494 s each on 16 vCPUs (AMD EPYC, Intel Xeon).", "r²SCAN+rVV10 elastic constants in VASP, 6 runs (100 atoms): 695 to 1,020 s each on 16 vCPUs (AMD EPYC, Intel Xeon).", "HSE06 levels in VASP, 4 runs (100 atoms): 159 to 249 s each on 16 vCPUs (AMD EPYC, Intel Xeon).", "r²SCAN optical spectrum in VASP, 4 runs (100 atoms): 367 to 663 s each on 16 vCPUs (AMD EPYC, Intel Xeon)."]}